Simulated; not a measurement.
{"formula": "As2O3", "space_group": "P2_1", "property": "lattice thermal conductivity", "of": {"temperature_K": 600}, "method": {"name": "the phonons' Boltzmann equation with three-phonon, four-phonon and isotope scattering, and wave-like tunnelling between branches, on forces from r²SCAN+rVV10", "program": "The DFT code, phono3py 4.13 and FourPhonon 1.3, with our own scripts for the force constants", "known_error": "In our tests near 300 K, some in PBEsol, crystals that were too anharmonic for this method or had imaginary modes came out at 0.3 to 4 times the measured value."}, "notes": ["An element's sites are numbered in the order in which the structure lists them.", "Wavevectors q are in the reciprocal axes of the conventional cell.", "The remaining notes are on the crystal's structure and ground state.", "A crystal with this formula and space group has been made, but this one began from another, predicted structure, and needn't have the same arrangement of atoms.", "The gap in r²SCAN+rVV10 is typically 20 to 30% too narrow, by our tests."], "caution": "Some of these results are doubtful; see the notes after them.", "structure": {"cell": {"a": 8.049, "b": 4.536, "c": 8.886, "beta": 101.8}, "sites": [["As", "2a", 0.0603, 0, 0.1257], ["As", "2a", 0.1342, 0.3475, 0.559], ["As", "2a", 0.3647, -0.0137, 0.9466], ["As", "2a", 0.4265, 0.4261, 0.3741], ["O", "2a", 0.0238, 0.3774, 0.0696], ["O", "2a", 0.0743, 0.7269, 0.5348], ["O", "2a", 0.2186, 0.3056, 0.3859], ["O", "2a", 0.281, -0.0229, 0.1199], ["O", "2a", 0.4274, 0.3662, 0.9584], ["O", "2a", 0.4552, 0.602, 0.5605]], "relaxed_in": "r²SCAN+rVV10", "starting_structure": "a calculated one from the Alexandria database"}, "values": {"conductivity_W_per_m_K": null}, "ground_state": {"method": "r²SCAN+rVV10", "program": "dft", "energy_above_hull_meV_per_atom": 8, "magnetic_order": "none"}, "notes_on_the_results": {"notes": ["The conductivity isn't settled, since at 600 K the calculated widths of its phonons are on average 9.4% of their frequencies, and we trust this perturbation theory only up to 8%. Without four-phonon scattering, whose calculated rates are unsure once they are so high, the mean width would be 4.2%. The fitted force constants give no imaginary phonon.", "Much of the heat would pass by tunnelling between modes, which this method overestimates in a crystal of weakly bound layers, chains or molecules. The solution itself came to 0.92 W/(m K), as a mean over directions. That and the figures below may be far off, and count as no values. In our tests, crystals that were too anharmonic mostly came out at 0.4 to 0.9 times their measured conductivities, but CuI at 4 times. The force constants were fitted to the forces in 142 randomly displaced supercells, with Born charges found by perturbation theory with r²SCAN.", "By direction, the solution came to 1.05 W/(m K) along a, 1.27 along b and 0.47 along c, and its principal values are 0.43, 1.05 and 1.27. The lowest lies 2° from the normal to a and b. The lowest isn't settled, since much of it is tunnelling between modes, which this method overestimates across weakly bound layers or chains.", "The heat capacity is 2.40 MJ/(m³ K). In displacements as large as classical thermal motion's, the cubic forces are 21% of the harmonic ones. The strongest bonds set that figure, which says little of a loosely held atom. Over all the modes, most of which carry little heat, the phonons' widths are on average 9.4% of their frequencies, and would be 4.2% without four-phonon scattering. Four-phonon collisions make 47% of the scattering of those that carry the heat.", "Half of the heat is carried by phonons below 62 cm⁻¹, and nine tenths below 701, in a spectrum that reaches 838 and whose widest gap runs from 356 to 452. Half is carried by free paths of over 1.4 nm, in modes that hold 3.4% of the heat capacity. Half is carried by phonons that are faster than 1.8 km/s, and half by those that live longer than 0.81 ps. These medians follow whichever modes still carry the heat, so more scattering can raise them.", "By frequency, in steps of 100 cm⁻¹ from zero, the shares of the heat are 66, 5, 5, 2, 1, 5, 6 and 10%, with 1% above 800. By branch, counted from the lowest at each wavevector, the first 6 carry 12, 16, 12, 3, 3 and 3%, and the other 54 together 50%.", "These are the 8 modes with the largest shares of the heat on this mesh of 385 wavevectors, each with its number of equivalent wavevectors, its frequency, speed and lifetime, and their joint share: branch 3 at q = (1/7, 0, 0), ×2, 22 cm⁻¹, 3.5 km/s, 8.2 ps, 2.3%; branch 2 at q = (1/7, 0, 0), ×2, 15 cm⁻¹, 2.3 km/s, 16 ps, 2.0%; branch 2 at q = (0, 1/11, 0), ×2, 15 cm⁻¹, 2.2 km/s, 12 ps, 1.6%; branch 3 at q = (0, 1/11, 0), ×2, 29 cm⁻¹, 3.8 km/s, 4.0 ps, 1.6%; branch 2 at q = (0, 1/11, 1/5), ×4, 22 cm⁻¹, 2.2 km/s, 6.4 ps, 1.5%; branch 1 at q = (1/7, 0, 0), ×2, 11 cm⁻¹, 1.8 km/s, 16 ps, 1.2%; branch 1 at q = (1/7, 1/11, 0), ×4, 16 cm⁻¹, 1.7 km/s, 9.1 ps, 1.2%; branch 2 at q = (1/7, 0, −1/5), ×2, 16 cm⁻¹, 1.9 km/s, 12 ps, 1.2%. The modes nearest Γ also stand for the longer waves that the mesh misses, so their shares, and those of the lowest frequencies, depend on the mesh. The four-phonon rates are sampled at random, so the lifetime and share of a mode that is scattered mostly that way can be far off.", "It would be 66% higher without four-phonon scattering, the same with one isotope of each element, and 1% lower by relaxation times, which treat every collision as resisting the flow. Tunnelling between modes gives 49% of it, or 0.45 W/(m K), which is left out of the shares of the heat above. Our own correction for the longest sound waves, which phono3py's mesh samples poorly, gives 5% of the conductivity. In grains of 100 nm, whose walls scatter every phonon, it is 0.89 W/(m K), or 97% as much. That includes 0.45 W/(m K) of tunnelling, which was calculated again with the walls' scattering added to the modes' widths. Of the heat in those grains, tunnelling aside, half is carried below 67 cm⁻¹ and nine tenths below 703, and the lowest three branches carry 37%. Tunnelling isn't calculated again for the mean values without four-phonon scattering and with one isotope of each element, but is held at 0.45 W/(m K).", "By the fitted force constants, the lowest optical mode at Γ is 34 cm⁻¹, moving the atoms mostly along b, with 74% of its kinetic energy on As (44% on As3 and 21% on As4) and 26% on O (11% on O5); and the lowest mode of the waves that double the cell, at q = (0, 0, 1/2), is 25 cm⁻¹, moving the atoms mostly along b, with 76% of its kinetic energy on As (51% on As3 and 21% on As1) and 24% on O (11% on O5). Under 40 cm⁻¹ the fit can be off by tens of cm⁻¹, and can hide a weak instability. A mode can be low because its atoms are heavy, so these shares needn't show which atom is held most loosely.", "At 600 K its phonons are strongly damped. Heat then also shifts their frequencies, which is left out, and can change the value by a third or more.", "A separate calculation of its harmonic spectrum, by frozen waves, found no imaginary mode at its own wavevectors.", "The remaining notes are on the crystal's structure and ground state.", "The crystal's relaxation moved far from the starting structure.", "The crystal lies 8 meV per atom above another structure of this formula, a measured one (COD 9009693) in space group P2_1/c."]}, "run_times": {"this_property": ["Drawing of randomly displaced supercells: 3 s on 4 vCPUs (AMD EPYC).", "r²SCAN+rVV10 single point, 146 runs: from 6 s (60 atoms, 4 k-points) to 64 s (100 atoms, 6 k-points) on 16 vCPUs (Intel Xeon), summing to 40 min.", "r²SCAN DFPT permittivity and Born charges with their ground state (20 atoms, 32 k-points, further k-points of its own for the field's response): 21 s on 16 vCPUs (Intel Xeon).", "phono3py and FourPhonon, phonon Boltzmann transport with three-phonon scattering and randomly sampled four-phonon processes, after a fit of force constants to given forces (20 atoms, 385 three-phonon q-points): 15 min on 16 vCPUs (AMD EPYC).", "Together these used 15 vCPU-hours."]}}